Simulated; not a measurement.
{"formula": "AgHg2AlS4", "space_group": "I-42m", "property": "point defect", "of": {"defect": "S vacancy"}, "method": {"name": "HSE06 supercell at one k-point, with the atoms held where r²SCAN left them after a search in PBEsol, and corrected for its size", "program": "VASP 6.6.1, with our DFT code for the band gap and the permittivities, and pydefect 0.10.1 for the correction", "known_error": "Seven anion vacancies' levels were 0.5 eV from measured ones on average."}, "notes": ["Charges from +2 to 0 were calculated, in a supercell of 48 atoms whose images lie 10.8 Å apart. There, at one mean-value k-point, away from Γ, VASP relaxed seven defect structures with PBEsol, and then, with r²SCAN, the best at each charge that the defect held. A relaxation stops, often at its first step in the second functional, once it is predicted to gain under 4 meV more in the first or 8 meV in the second, and that gain is counted. One that runs out of steps may have up to 50 meV left. The size correction (after Kumagai and Oba) uses a static permittivity of 12.3 to 17.8 by axis.", "The remaining notes are on the crystal's structure and ground state.", "r²SCAN puts Cu's and Ag's filled d levels too high, so such a compound's gap is typically 0.6 to 1.1 eV too narrow, and can close."], "caution": "Some of these results are doubtful; see the notes after them.", "values": {"host_band_gap_eV": 1.57, "stable_charges": [2, 0], "further_charges_may_be_stable": true, "transition_levels": [{"charges": "+2/0", "above_valence_band_eV": 1.06, "below_conduction_band_eV": 0.51}]}, "structure": {"cell": {"a": 5.837, "c": 11.056}, "sites": [["Ag", "2a", 0, 0, 0], ["Hg", "4d", 0, 0.5, 0.25], ["Al", "2b", 0, 0, 0.5], ["S", "8i", 0.2283, 0.2283, 0.3865]], "relaxed_in": "r²SCAN", "starting_structure": "a calculated one, made by putting other elements into a structure from the Materials Project or the Crystallography Open Database and relaxing it with the learned potential PET-OMat"}, "ground_state": {"method": "r²SCAN", "program": "our DFT code", "energy_above_hull_meV_per_atom": 22, "magnetic_order": "none"}, "notes_on_the_results": {"notes": ["VASP then ran HSE06 on two of the defect's structures and on the perfect cell, with the atoms held. Those are the states that were stable in r²SCAN or might become so, and the hybrid hasn't tested any other charge. The valence-band top is the perfect cell's highest level, moved by r²SCAN's step from its k-point to the true top, and the gap of 1.6 eV is HSE06's by our DFT code. These values leave out spin–orbit coupling, which narrows the ground state's gap by 0.03 eV.", "As the Fermi level rises through the gap, the defect's charge goes from +2 to 0. (+2/0) lies 1.06 eV above the valence-band top and 0.51 eV below the conduction-band bottom. It takes more than one electron at once (negative U), and there the charge +1 lies 0.48 eV higher by a hydrogen-like estimate. No negative state was found to be stable in the gap.", "Counting from the valence-band top, the study from r²SCAN's energies, in the same gap, has (+2/0) at 0.85 eV.", "At a charge of +2, its nearest Al (at first 2.26 Å away) moves about 0.7 Å outwards, its 2 nearest Hg (at first 2.56 Å away) move about 0.7 Å outwards, and its nearest Ag (at first 2.57 Å away) moves about 0.6 Å outwards. At a charge of 0, its nearest Al (at first 2.26 Å away) moves about 0.55 Å outwards, its 2 nearest Hg (at first 2.56 Å away) move about 0.8 Å inwards, and its nearest Ag (at first 2.57 Å away) moves about 0.3 Å inwards.", "No run was made at a negative charge, since the search stops where PBEsol shows no level of the defect's own for more electrons, so such a state isn't ruled out."]}, "run_times": {"this_property": ["Our DFT code, HSE06 single point with band energies (8 atoms, 75 k-points, bands at 2 k-points): 39 s on 16 vCPUs (AMD EPYC).", "Our DFT code, r²SCAN single point with band energies (8 atoms, 5×5×5 k-mesh, bands at 4 k-points): 10 s on 4 vCPUs (AMD EPYC).", "Our DFT code, r²SCAN DFPT Γ-point phonons, permittivity and Born charges with their ground state (8 atoms, 147 k-points, 8×8×8 k-mesh for the density and further k-points of its own for the field's response): 38 s on 16 vCPUs (AMD EPYC).", "Our DFT code, r²SCAN DFPT Γ-point phonons with their ground state (8 atoms, 432 k-points): 45 s on 16 vCPUs (AMD EPYC).", "pydefect, finite-size charge corrections, 6 runs: 2 s each on 4 vCPUs, summing to 12 s.", "Its runs, timed or not, include those on the perfect crystal, and the semilocal search for the defect's structures."]}}